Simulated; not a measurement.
{"formula": "LaScCu2Sn2", "space_group": "P-3m1", "property": "band gap", "method": {"name": "HSE06, without phonons or spin–orbit coupling", "program": "dft", "known_error": "In our tests HSE06 closed several narrow gaps, of up to 0.3 eV, and an optical one of 0.75 eV. A zero can also be false where the real crystal has a lower symmetry."}, "values": {"band_gap_eV": 0.0, "band_gap_with_spin_orbit_eV": null}, "structure": {"cell": {"a": 4.475, "c": 7.569}, "sites": [["La", "1a", 0, 0, 0], ["Sc", "1b", 0, 0, 0.5], ["Cu", "2d", "1/3", "2/3", 0.3367], ["Sn", "2d", "1/3", "2/3", 0.7242]], "relaxed_in": "r²SCAN", "starting_structure": "a calculated one from the Open Quantum Materials Database"}, "ground_state": {"method": "r²SCAN", "program": "dft", "energy_above_hull_meV_per_atom": 5, "band_gap_eV": 0.0, "band_gap_with_spin_orbit_eV": 0.0, "magnetic_order": "none"}, "notes_on_the_results": {"notes": ["HSE06 with spin–orbit coupling wasn't run, since so plain a metal would have no gap with it either.", "The remaining notes are on the crystal's structure and ground state.", "The crystal's relaxation began in space group P3m1 with 6 atoms in the primitive cell, and ended within 0.03 Å of the higher symmetry of space group P-3m1."]}, "run_times": {"this_property": ["HSE06 single point with band energies (6 atoms, 144 k-points, bands at 4 k-points): 27 s on 16 vCPUs (AMD EPYC)."]}}